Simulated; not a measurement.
{"formula": "Mn3Ni12Ge", "space_group": "P4/mmm", "property": "magnetocrystalline anisotropy and orbital moments", "method": {"name": "r²SCAN with spin–orbit coupling, in the projected form, by second variation, summed by tetrahedra", "program": "dft", "known_error": "On 20 ferromagnetic metals in our tests, given their measured structures and orders, it had the measured easy direction for 16 and the anisotropy constant within a factor of two for 10, but another order can reverse its sign. r²SCAN has no unique form for spins that can tilt. On 60 random magnets with small cells, in the DFT code but with smearing, older PAW data and coarser k-meshes, the spin–orbit part in its multicollinear form, which we trust less, differed from the projected form's by a median of 21%, and had the other sign for 6. In the projected form, second variation came within 10% of self-consistent runs for 56 of the 58 of those that had both."}, "notes": ["The anisotropy is for 0 K, and includes the dipolar energy. We haven't tested the orbital moments against measurements.", "An element's sites are numbered as they come in the structure.", "The remaining notes are on the crystal's structure and ground state.", "r²SCAN can give a metal moments that are too large, or that the real one lacks, and can choose the wrong order."], "caution": "Some of these results are doubtful; see the notes after them.", "values": {"anisotropy_constant_MJ_per_m3": 0.033, "anisotropy_energy_meV_per_magnetic_atom": 0.0036, "easy_axis": "c", "direction_is_clear_of_the_k_point_error": false, "spin_magnetisation_T": 1.15, "orbital_moments_μB": {"spins along c": {"Mn1": 0.013, "Mn2": 0.013, "Ni1": 0.038, "Ni2": 0.012, "Ni3": 0.036, "Ni4": 0.037, "Ni5": 0.029}, "spins along a": {"Mn1": 0.012, "Mn2": 0.014, "Ni1": 0.039, "Ni2": 0.021, "Ni3": 0.038, "Ni4": 0.037, "Ni5": 0.023}}}, "structure": {"cell": {"a": 3.554, "c": 14.133}, "sites": [["Mn", "1a", 0, 0, 0], ["Mn", "2g", 0, 0, 0.2499], ["Ni", "1c", 0.5, 0.5, 0], ["Ni", "1d", 0.5, 0.5, 0.5], ["Ni", "2h", 0.5, 0.5, 0.2517], ["Ni", "4i", 0, 0.5, 0.1254], ["Ni", "4i", 0, 0.5, 0.3764], ["Ge", "1b", 0, 0, 0.5]], "relaxed_in": "r²SCAN", "starting_structure": "a calculated one from the Alexandria database"}, "ground_state": {"method": "r²SCAN", "program": "dft", "energy_above_hull_meV_per_atom": 4, "magnetic_order": "ferromagnetic"}, "notes_on_the_results": {"notes": ["Spin–orbit coupling is added to the collinear state by second variation. In r²SCAN the spin moments within atomic spheres are Mn1 3.54, Mn2 3.56, Ni1 0.76, Ni2 0.37, Ni3 0.74, Ni4 0.75, Ni5 0.51 μB. The magnetic atoms are taken to be those of Mn1, Mn2, Ni1, Ni3 and Ni4.", "The easy axis comes out as c. Spins at right angles to it, along a, cost 0.0036 meV per magnetic atom more, so K = 0.0326 MJ/m³, to within about 0.0259 from the k-points and how they are summed. K is too near its error, so which direction is easier isn't settled.", "In meV per magnetic atom, the energy along a less that along c is made of +0.0122 from spin–orbit coupling in second variation with smearing, +0.0032 from removing the smearing and −0.0117 from the dipolar fields between the atoms (without a sample's shape). Half the change in each element's spin–orbit energy is Mn +0.0001, Ni +0.0120, Ge +0.0000. That splits what two elements cause together equally between them, and would add up to the first part if second order were exact.", "Orbital moments are means over a site's atoms, projected on orthogonalised (Löwdin) atomic orbitals, in second variation, and positive where parallel to the atom's spin.", "The anisotropy field 2|K|/M would be 0.072 T and the hardness 0.18, but no field, magnetic hardness or energy product is given as a value, since K's sign isn't settled.", "The dipolar part is summed over the spin density of the run without spin–orbit coupling. It leaves out each atom's field on itself, taking an atom to be all the points that lie nearest to it.", "In its projected form, r²SCAN sees the spin density only along the direction that is being tested, so a tilt of the spins away from that direction has no exchange field.", "The finest k-mesh has 2,904 points. The directions' energies are summed on it by tetrahedra, which have no smearing but converge more slowly with the k-mesh. The density, the spin and orbital moments and the elements' shares have a Gaussian smearing of 0.1 eV. The PAW data and the cutoff, of 528 eV, are the defaults of the DFT code."]}, "run_times": {"this_property": ["r²SCAN single point (16 atoms, 363 k-points, spin-polarised): 39 s on 8 vCPUs (Intel Xeon).", "NumPy and SciPy, dipolar sum over the spin density: 9 s on 8 vCPUs (Intel Xeon).", "r²SCAN single point with force-theorem magnetic anisotropy, continued from the converged state (16 atoms, 363 k-points, 2,904-point k-mesh for the non-self-consistent bands, spin-polarised): 8.0 min on 8 vCPUs (Intel Xeon).", "Together these used 70 vCPU-minutes."]}}